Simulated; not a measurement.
{"formula": "MgF2", "space_group": "P4_2/mnm", "property": "the formation energy and the cohesive energy", "method": {"name": "the RPA on formation and cohesion, starting from the crystal as relaxed in r²SCAN", "program": "VASP 6.6.1", "as_run": ["VASP calculated the energy by the RPA, with exact exchange, on r²SCAN's orbitals, for the structure that r²SCAN relaxed, and moved no atom."], "by_quantity": ["formation energy, cohesive energy: RPA"], "in_general": "Exact exchange plus correlation in the random-phase approximation (RPA), on r²SCAN's orbitals, for the relaxed crystal, its elements and most free atoms, without vibrations. It takes metals and magnets. In our tests it missed 41 measured formation enthalpies by 0.05 eV per atom on average, and r²SCAN by 0.07. Twelve light insulators' cohesive energies were 0.1 to 0.4 eV per atom below the measurements in Goldzak et al. (2022). VASP gives the exchange and correlation energies. In a second check, our DFT code repeats them for the crystal and most elements, but no free atom. Our own scripts combine and extrapolate runs with several cutoffs, k-meshes, boxes and frozen cores.", "caveats": ["In our tests the RPA bound most nonmagnetic oxides and fluorides too weakly, usually by under 0.1 eV per atom, and at worst by about 0.2.", "The error is judged from the changes with the k-mesh and from tests against a second program. The cohesive energy's error also has an allowance for the free atoms, which is largest, and partly a guess, for an open d shell. Both errors leave out the RPA's own error.", "The RPA's orbitals, r²SCAN's and not PBEsol's, were chosen here partly because they matched measured energies and volumes slightly better, in tests that may have included this crystal."]}, "notes": ["VASP calculated the energy by the RPA, with exact exchange, on r²SCAN's orbitals, for the structure that r²SCAN relaxed, and moved no atom.", "The error is judged from the changes with the k-mesh and from tests against a second program. The cohesive energy's error also has an allowance for the free atoms, which is largest, and partly a guess, for an open d shell. Both errors leave out the RPA's own error. Between two forms of one formula the elements cancel, which usually leaves an error of 0.01 to 0.025 eV per atom. The calculations went as far as 63 k-points for MgF₂."], "structure": {"cell": {"a": 4.622, "c": 3.047}, "sites": [["Mg", "2a", 0, 0, 0], ["F", "4f", 0.3029, 0.3029, 0]], "relaxed_in": "r²SCAN", "starting_structure": "a measured one from the Crystallography Open Database"}, "values": {"formation_energy_by_the_RPA_in_eV_per_atom": -3.82, "cohesive_energy_by_the_RPA_in_eV_per_atom": 4.76}, "notes_on_the_results": {"notes": ["Formation energy by the RPA: −3.82 ± 0.03 eV per atom, from hcp Mg (space group P6_3/mmc) and F₂ molecules, whose energies were found beforehand. Solid Mg is as r²SCAN+rVV10 relaxed it.", "r²SCAN itself gives a formation energy of −3.835 eV per atom. In our tests the RPA bound most nonmagnetic oxides and fluorides too weakly, usually by under 0.1 eV per atom, and at worst by about 0.2.", "Cohesive energy by the RPA: 4.76 ± 0.05 eV per atom, from free atoms, without zero-point motion. For comparison, it gives 1.37 for hcp Mg and 0.72 for F₂ molecules, in eV per atom.", "r²SCAN itself gives a cohesive energy of 4.99 eV per atom. On the same structure as the RPA, exact exchange alone gives 3.8 eV per atom."], "on_the_method": {"uncertainty_of_the_calculation": {"formation energy": "0.03 eV per atom", "cohesive energy": "0.05 eV per atom"}}}, "run_times": {"this_calculation": ["Choice of k-meshes: 1 s on 4 vCPUs (AMD EPYC).", "VASP, r²SCAN ground state, 4 runs (6 atoms): from 13 s (12 k-points) to 36 s (432 k-points) on 16 vCPUs, summing to 78 s.", "VASP, RPA@r²SCAN total energy with its ground state (6 atoms, 12 k-points, 540 eV cutoff, all bands, 360 eV response cutoff): 11 min on 16 vCPUs (Intel Xeon).", "VASP, RPA@r²SCAN total energy at reduced cutoffs with its ground state, 3 runs (6 atoms, 400 eV cutoff, bands to 220 eV, 150 eV response cutoff): from 51 s (12 k-points) to 4.4 min (63 k-points) on 16 vCPUs, summing to 6.9 min.", "Together these used 5.0 vCPU-hours."]}}